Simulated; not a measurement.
{"series": "the reactions of one N vacancy (at N3, a vacancy of N) in a stack of Al₀.₂₅Ga₀.₇₅N on GaN(0001), by the reagent", "what_changes": "the reagent", "about": "These values are gathered from the members' own records, and the series may have further members that aren't given here. A pair of members is compared in the methods that have both. The methods disagree on it if two put it in opposite orders, each by more than any stated margin, and it's otherwise too close to tell if one is within that margin. Signs are counted likewise. A percentage is null where the mean size is within the margin. Agreement between methods doesn't show that they're right.", "quantities": [{"quantity": "the barrier from the start, in eV", "methods_and_checks": ["Plane-wave PAW DFT, with waves that fade out about a cutoff of 510 eV and end at 561, the one k-point (¼, ¼, ¼) and 0.01 eV of Gaussian smearing. A learned potential proposed each route, and r²SCAN and HSE06 each relaxed its ends and its elastic band, unless a member's note says otherwise. The other hybrids are single points on HSE06's path, and the other functionals on r²SCAN's. Each member has its own lowest route, so the partner atoms can differ, as well as what the series changes. A route has a start and an end. Each is this route's own local minimum, with the reactants or the products side by side, and their lowest form can lie well under it. Against 10 measured activation energies of H₂'s reaction with dangling bonds and of the H's loss, with zero-point terms, HSE06 was 0.35 eV off on average (16% of their size). That missed our marks, but beat predicting no change between like cases. The others' mean misses were: HISS 0.36 eV (17%), r²SCAN 0.39 eV (18%). At the Si and Ge of a channel, its barriers counted from H₂ in the gas were on average 0.33 eV too low (21%), and its energies to free an H atom 0.48 eV too high (18%). Some of the measured barriers count from H₂ dissolved in the oxide, which could move that first error by 0.1 eV (6%) either way. Those are all in Si, SiGe, SiC or SiO₂, and no other material's, passivant's or step's energy was checked."], "members": [{"member": "H that leaves", "note": "The step is H in the N vacancy → the vacancy + H on a nearby anion, in a cell of charge +2.", "HSE06": 2.29, "HISS": 2.57, "r²SCAN": 2.21}, {"member": "H₂", "note": "The step is the N vacancy + H₂ → 2 H on its cations, in a cell of charge +1. In HSE06 and r²SCAN the start's H₂ is stretched, so it is bound to the site and not free.", "HSE06": 0.19, "HISS": 0.2, "r²SCAN": 0.15}], "agreement": {"margin": 0.05, "all methods": {"on_each_member's_sign": {"agree": 2, "disagree": 0}, "on_each_pair's_order": {"agree": 1, "disagree": 0}}, "HISS against HSE06": {"on_each_member's_sign": {"agree": 2, "disagree": 0}, "on_each_pair's_order": {"agree": 1, "disagree": 0}, "mean_difference": 0.145, "mean_absolute_difference_as_percent_of_the_mean_size": 11.7, "mean_absolute_difference_in_changes_between_members_as_percent_of_their_mean_size": 12.9}, "r²SCAN against HSE06": {"on_each_member's_sign": {"agree": 2, "disagree": 0}, "on_each_pair's_order": {"agree": 1, "disagree": 0}, "mean_difference": -0.06, "mean_absolute_difference_as_percent_of_the_mean_size": 4.8, "mean_absolute_difference_in_changes_between_members_as_percent_of_their_mean_size": 1.9}}}, {"quantity": "the reverse barrier, in eV", "methods_and_checks": ["Plane-wave PAW DFT, with waves that fade out about a cutoff of 510 eV and end at 561, the one k-point (¼, ¼, ¼) and 0.01 eV of Gaussian smearing. A learned potential proposed each route, and r²SCAN and HSE06 each relaxed its ends and its elastic band, unless a member's note says otherwise. The other hybrids are single points on HSE06's path, and the other functionals on r²SCAN's. Each member has its own lowest route, so the partner atoms can differ, as well as what the series changes. A route has a start and an end. Each is this route's own local minimum, with the reactants or the products side by side, and their lowest form can lie well under it. Against 10 measured activation energies of H₂'s reaction with dangling bonds and of the H's loss, with zero-point terms, HSE06 was 0.35 eV off on average (16% of their size). That missed our marks, but beat predicting no change between like cases. The others' mean misses were: HISS 0.36 eV (17%), r²SCAN 0.39 eV (18%). At the Si and Ge of a channel, its barriers counted from H₂ in the gas were on average 0.33 eV too low (21%), and its energies to free an H atom 0.48 eV too high (18%). Some of the measured barriers count from H₂ dissolved in the oxide, which could move that first error by 0.1 eV (6%) either way. Those are all in Si, SiGe, SiC or SiO₂, and no other material's, passivant's or step's energy was checked."], "members": [{"member": "H that leaves", "note": "The step is H in the N vacancy → the vacancy + H on a nearby anion, in a cell of charge +2.", "HSE06": 0.89, "HISS": 1.0, "r²SCAN": 0.76}, {"member": "H₂", "note": "The step is the N vacancy + H₂ → 2 H on its cations, in a cell of charge +1. In HSE06 and r²SCAN the start's H₂ is stretched, so it is bound to the site and not free.", "HSE06": 1.84, "HISS": 2.08, "r²SCAN": 1.85}], "agreement": {"margin": 0.05, "all methods": {"on_each_member's_sign": {"agree": 2, "disagree": 0}, "on_each_pair's_order": {"agree": 1, "disagree": 0}}, "HISS against HSE06": {"on_each_member's_sign": {"agree": 2, "disagree": 0}, "on_each_pair's_order": {"agree": 1, "disagree": 0}, "mean_difference": 0.175, "mean_absolute_difference_as_percent_of_the_mean_size": 12.8, "mean_absolute_difference_in_changes_between_members_as_percent_of_their_mean_size": 13.7}, "r²SCAN against HSE06": {"on_each_member's_sign": {"agree": 2, "disagree": 0}, "on_each_pair's_order": {"agree": 1, "disagree": 0}, "mean_difference": -0.06, "mean_absolute_difference_as_percent_of_the_mean_size": 5.1, "mean_absolute_difference_in_changes_between_members_as_percent_of_their_mean_size": 14.7}}}, {"quantity": "the reaction energy, in eV", "methods_and_checks": ["Plane-wave PAW DFT, with waves that fade out about a cutoff of 510 eV and end at 561, the one k-point (¼, ¼, ¼) and 0.01 eV of Gaussian smearing. A learned potential proposed each route, and r²SCAN and HSE06 each relaxed its ends and its elastic band, unless a member's note says otherwise. The other hybrids are single points on HSE06's path, and the other functionals on r²SCAN's. Each member has its own lowest route, so the partner atoms can differ, as well as what the series changes. A route has a start and an end. Each is this route's own local minimum, with the reactants or the products side by side, and their lowest form can lie well under it. Against 10 measured activation energies of H₂'s reaction with dangling bonds and of the H's loss, with zero-point terms, HSE06 was 0.35 eV off on average (16% of their size). That missed our marks, but beat predicting no change between like cases. The others' mean misses were: HISS 0.36 eV (17%), r²SCAN 0.39 eV (18%). At the Si and Ge of a channel, its barriers counted from H₂ in the gas were on average 0.33 eV too low (21%), and its energies to free an H atom 0.48 eV too high (18%). Some of the measured barriers count from H₂ dissolved in the oxide, which could move that first error by 0.1 eV (6%) either way. Those are all in Si, SiGe, SiC or SiO₂, and no other material's, passivant's or step's energy was checked."], "members": [{"member": "H that leaves", "note": "The step is H in the N vacancy → the vacancy + H on a nearby anion, in a cell of charge +2.", "HSE06": 1.4, "HISS": 1.56, "r²SCAN": 1.45}, {"member": "H₂", "note": "The step is the N vacancy + H₂ → 2 H on its cations, in a cell of charge +1. In HSE06 and r²SCAN the start's H₂ is stretched, so it is bound to the site and not free.", "HSE06": -1.65, "HISS": -1.88, "r²SCAN": -1.7}], "agreement": {"margin": 0.05, "all methods": {"on_each_member's_sign": {"agree": 2, "disagree": 0}, "on_each_pair's_order": {"agree": 1, "disagree": 0}}, "HISS against HSE06": {"on_each_member's_sign": {"agree": 2, "disagree": 0}, "on_each_pair's_order": {"agree": 1, "disagree": 0}, "mean_difference": -0.035, "mean_absolute_difference_as_percent_of_the_mean_size": 12.8, "mean_absolute_difference_in_changes_between_members_as_percent_of_their_mean_size": 12.8}, "r²SCAN against HSE06": {"on_each_member's_sign": {"agree": 2, "disagree": 0}, "on_each_pair's_order": {"agree": 1, "disagree": 0}, "mean_difference": 0.0, "mean_absolute_difference_as_percent_of_the_mean_size": 3.3, "mean_absolute_difference_in_changes_between_members_as_percent_of_their_mean_size": 3.3}}}]}